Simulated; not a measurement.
{"formula": "Pd6SiBi2", "space_group": "Immm", "property": "relaxed structure and formation energy", "method": {"name": "r²SCAN", "program": "dft", "known_error": "On compounds other than oxides and halides in our tests, it missed measured formation enthalpies by 0.06 eV per atom and volumes by 1.6% on average. Its competing phases and elements may have used any of our builds. Put on one zero, their energies agreed within 0.13 meV per atom in nine of ten, but about one magnetic run in fifty ended in another state."}, "notes": ["A learned potential took the relaxation's first steps, and DFT finished it. No distortion of lower symmetry was looked for, except any that an order of spins or orbitals brings, so the crystal may be unstable against one.", "The values with spin–orbit coupling rest on a further run, with no atom moved. All the others leave it out. In our tests on four compounds of Pb, formation energies lay 0.12 eV per atom below measured enthalpies on average without the coupling, and 0.03 below with it.", "The hull is built from a list of measured and predicted phases of these elements, in the same method. Most of those were relaxed by a learned potential and then loosely by DFT, which in a few left the potential's cell as it was.", "In our tests the cohesive energies of 22 transition metals missed by 0.4 eV per atom on average, and a compound carries its elements' errors in proportion.", "Without spin–orbit coupling, which lowers free atoms of Tl, Pb, Bi and Po, the cohesive energy is too high.", "The states at the Fermi level are averaged over about 0.1 eV.", "A label such as Pd1 counts that element's sites, in the structure's order.", "The formation energy is relative to fcc Pd (ferromagnetic in r²SCAN, unlike the real metal; the moments lower that metal by about 10 meV per Pd atom), diamond Si and rhombohedral Bi.", "Our list of phases has no other structure of this formula, so none was compared."], "values": {"formation_energy_eV_per_atom": -0.334, "energy_above_hull_meV_per_atom": 91, "cohesive_energy_eV_per_atom": 4.09, "band_gap_eV": 0.0, "states_at_fermi_level_per_eV_per_atom": 0.33, "unenhanced_sommerfeld_coefficient_mJ_per_K2_per_mol_of_atoms": 0.79, "density_g_per_cm3": 10.64, "volume_Å3_per_atom": 18.81, "magnetic_order": "none", "formation_energy_with_spin_orbit_eV_per_atom": -0.298, "band_gap_with_spin_orbit_eV": 0.0, "states_at_fermi_level_with_spin_orbit_per_eV_per_atom": 0.34, "dimensions_of_bonding": 3, "is_polar": false, "nearest_neighbours_Å": {"Pd–Si": 2.39, "Pd–Bi": 2.75}, "neighbours": {"Pd1": "2 Si at 2.39 Å (107° apart), 5 Pd (4 at 2.76 and 1 at 2.84 Å) and 2 Bi at 2.84 Å", "Pd2": "1 Si at 2.48 Å, 3 Bi (1 at 2.75 and 2 at 2.86 Å) and 5 Pd (2 at 2.76, 2 at 2.94 and 1 at 3.00 Å)", "Si": "8 Pd (4 at 2.39 and 4 at 2.48 Å) [cube]", "Bi": "8 Pd (2 at 2.75, 2 at 2.84 and 4 at 2.86 Å)"}, "shortest_distances_of_other_pairs_Å": {"Bi–Bi": 3.62, "Si–Si": 3.84}, "lowest_mixture_of_other_formulas": [{"formula": "Pd3Si", "space_group": "Pnma", "share_of_atoms": 0.444, "formation_energy_eV_per_atom": -0.608, "structure_is_from": "the Materials Project"}, {"formula": "PdBi", "space_group": "P6_3/mmc", "share_of_atoms": 0.296, "formation_energy_eV_per_atom": -0.298, "structure_is_from": "the Materials Project"}, {"formula": "Pd5Bi2", "space_group": "C2/m", "share_of_atoms": 0.259, "formation_energy_eV_per_atom": -0.256, "structure_is_from": "the Materials Project"}], "energy_above_that_mixture_meV_per_atom": 91}, "structure": {"cell": {"a": 3.841, "b": 7.224, "c": 12.199}, "sites": [["Pd", "4g", 0, 0.1967, 0], ["Pd", "8l", 0, 0.2925, 0.3375], ["Si", "2b", 0, 0.5, 0.5], ["Bi", "4j", 0.5, 0, 0.3516]], "relaxed_in": "r²SCAN", "before_relaxation": {"source": "a calculated one from the Alexandria database", "space_group": "Immm", "cell": {"a": 3.845, "b": 7.297, "c": 12.383}, "sites": [["Pd", "4g", 0, 0.1977, 0], ["Pd", "8l", 0, 0.2932, 0.3369], ["Si", "2b", 0, 0.5, 0.5], ["Bi", "4j", 0.5, 0, 0.3519]]}}, "notes_on_the_results": {"notes": ["No lower state came from starting with parallel spins."]}, "run_times": {"relaxation_and_ground_state": ["The learned potential PET-MAD, first guess at the structure, which DFT may not use (9 atoms): 20 s on 4 vCPUs (AMD EPYC).", "r²SCAN single point, 5 runs (9 atoms): from 16 s (225 k-points, light settings) to 28 s (225 k-points, spin-polarised, light settings) on 4 vCPUs (Intel Xeon), summing to 1.9 min.", "r²SCAN relaxation (9 atoms, 240 k-points, 6 steps): 18 s on 16 vCPUs (Intel Xeon).", "r²SCAN single point with band energies (9 atoms, 300 k-points, bands at 233 k-points): 22 s on 16 vCPUs (Intel Xeon).", "r²SCAN single point with density of states (9 atoms, 135 k-points, 1,080-point k-mesh for the density of states): 17 s on 16 vCPUs (Intel Xeon).", "r²SCAN+SOC single point with density of states (9 atoms, 135 k-points, 1,080-point k-mesh for the density of states): 93 s on 16 vCPUs (Intel Xeon).", "Together these used 49 vCPU-minutes."]}}